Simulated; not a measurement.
{"formula": "BaCaGa4O8", "space_group": "Imm2", "property": "effective masses", "method": {"name": "r²SCAN without spin–orbit coupling or phonons, as the bare bands' conductivity masses, averaged over each edge's carriers at 300 K", "program": "The DFT code and BoltzTraP2 26.3.1", "known_error": "In our tests against HSE06 with spin–orbit coupling, r²SCAN's mean masses were 8% off for the electrons of 12 semiconductors and 13% off for the holes of nine, which were mostly too light."}, "notes": ["A carrier's mass is the harmonic mean over directions.", "The distance to the next band is the least at one k-point, among the states within 0.1 eV of the edge.", "Coordinates of k are in the reciprocal axes of the conventional cell.", "The remaining notes are on the crystal's structure and ground state.", "The gap in r²SCAN is typically 20 to 30% too narrow, by our tests."], "structure": {"cell": {"a": 8.236, "b": 9.186, "c": 5.158}, "sites": [["Ba", "2a", 0, 0, 0], ["Ca", "2b", 0, 0.5, 0.4208], ["Ga", "8e", 0.2084, 0.3326, 0.9496], ["O", "4c", 0.1925, 0, 0.5633], ["O", "4d", 0, 0.3262, 0.0786], ["O", "8e", 0.2047, 0.3345, 0.5917]], "relaxed_in": "r²SCAN", "starting_structure": "a measured one from the Crystallography Open Database"}, "values": {"electron_mass_mₑ": 0.38, "electron_masses_by_direction_mₑ": {"along c": 0.35, "along b": 0.37, "along a": 0.42}, "electron_density_of_states_mass_mₑ": 0.37, "effective_density_of_conduction_states_at_300_K_per_cm3": 5.7e+18, "conduction_bottom_at": "Γ", "distance_to_the_next_conduction_band_eV": 3.0, "hole_mass_mₑ": 3.0, "hole_masses_by_direction_mₑ": {"along a": 1.3, "along c": 6.1, "along b": 9.4}, "hole_density_of_states_mass_mₑ": 5.2, "effective_density_of_valence_states_at_300_K_per_cm3": 3e+20, "valence_top_at": "near k = (0, 0.25, 0)", "distance_to_the_next_valence_band_eV": 0.03}, "ground_state": {"method": "r²SCAN", "program": "dft", "energy_above_hull_meV_per_atom": 0, "magnetic_order": "none"}, "notes_on_the_results": {"notes": ["The valence band comes within 0.02 eV of its top at Γ too."]}, "run_times": {"this_property": ["r²SCAN single point with band energies, 3 runs (14 atoms, 45 k-points): from 10 s (bands at 1 k-point) to 34 s (bands at 54 k-points) on 4 vCPUs (Intel Xeon), summing to 71 s.", "r²SCAN single point with band energies, 4 runs (14 atoms, 45 k-points): from 19 s (bands at 320 k-points) to 30 s (bands at 235 k-points) on 16 vCPUs, summing to 97 s.", "BoltzTraP2, band interpolation and Boltzmann transport (14 atoms, 7 bands, 526 irreducible k-points): 21 s on 4 vCPUs (Intel Xeon).", "Together these used 32 vCPU-minutes."]}}